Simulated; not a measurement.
{"formula": "BaRhPd2Ga4", "space_group": "R-3m", "property": "electric field gradients and quadrupole couplings", "method": {"name": "r²SCAN", "program": "our DFT code", "known_error": "In our tests on 74 crystals, 83 quadrupole couplings of various elements lay typically 10% from the measured ones, and within 25% four times in five, though small ones can be far off."}, "notes": ["The gradients are for atoms at rest. Vzz is the tensor's principal value of largest size. A coupling is the size of eQVzz/h, for the isotope's tabulated quadrupole moment Q (Stone, IAEA, INDC(NDS)-0833, 2021). A site's number counts its element's sites in the structure's order.", "The gradient at Pd is what is left of large parts that cancel. In our repeats of gradients over 0.3 × 10²¹ V/m² that passed our other checks, our DFT code's and VASP's sizes differed by over a quarter at 3 of 36 sites of Pd and 12 of 55 of Pt."], "caution": "Some of these results are doubtful; see the notes after them.", "values": {"sites": {"Ba": {"Vzz_1e21_V_per_m2": -1.38, "asymmetry": 0.0, "isotope": "137Ba", "quadrupole_coupling_size_MHz": 7.86, "highest_NQR_line_MHz": 3.93}, "Rh": {"Vzz_1e21_V_per_m2": null}, "Pd": {"Vzz_1e21_V_per_m2": -1.0, "asymmetry": 0.0, "isotope": "105Pd", "quadrupole_coupling_size_MHz": 15.9, "highest_NQR_line_MHz": 4.78}, "Ga1": {"Vzz_1e21_V_per_m2": 6.85, "asymmetry": 0.0, "Vzz_axis": "along c (towards a neighbouring Pd)", "isotope": "69Ga", "quadrupole_coupling_size_MHz": 28.3, "highest_NQR_line_MHz": 14.2}, "Ga2": {"Vzz_1e21_V_per_m2": -5.11, "asymmetry": 0.0, "Vzz_axis": "along c (towards a neighbouring Rh)", "isotope": "69Ga", "quadrupole_coupling_size_MHz": 21.1, "highest_NQR_line_MHz": 10.6}}}, "structure": {"cell": {"a": 4.264, "c": 29.45}, "sites": [["Ba", "3a", 0, 0, 0], ["Rh", "3b", 0, 0, 0.5], ["Pd", "6c", 0, 0, 0.2258], ["Ga", "6c", 0, 0, 0.1357], ["Ga", "6c", 0, 0, 0.4114]], "relaxed_in": "r²SCAN", "starting_structure": "a calculated one from the Alexandria database"}, "ground_state": {"method": "r²SCAN", "program": "our DFT code", "energy_above_hull_meV_per_atom": 53, "magnetic_order": "none"}, "notes_on_the_results": {"notes": ["In 10²¹ V/m², Vzz comes out as −0.67 (asymmetry 0.00) at Rh. That isn't given as a value, since it changes much with the k-points.", "By Löwdin's projections, Ga1's p orbital along the axis of Vzz holds 0.61 electrons, and the two across it 0.75 each on average; Ga2's p orbital along the axis of Vzz holds 0.79 electrons, and the two across it 0.67 each on average. These counts move charge from anions to cations, so they compare only between sites with like neighbours, and to about 0.03 electron. In our tests an imbalance of under 0.2 electron followed the gradient poorly.", "At Ba and Pd, a coarser mesh of k-points may change the gradient by up to a quarter, or by 0.04 × 10²¹ V/m² where it is small."]}, "run_times": {"this_property": ["Our DFT code, r²SCAN single point with electric field gradients, 2 runs (8 atoms): 8 s (1,350 k-points) and 18 s (3,267 k-points) on 16 vCPUs (AMD EPYC).", "Our DFT code, r²SCAN single point (8 atoms, 722 k-points): 25 s on 4 vCPUs (AMD EPYC).", "Together these used 8.6 vCPU-minutes."]}}